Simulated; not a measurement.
{"material": "HfGa₂ on AlN(000-1)", "family": "contacts to nitride semiconductors", "design": {"semiconductor": "AlN", "face": "(000-1)", "contact": "HfGa2"}, "name": "HfGa₂ on AlN(000-1)", "semiconductor": "AlN", "semiconductor_face": "(000-1)", "contact": "HfGa2", "contact_structure": "relaxed from COD 1522868", "contact_space_group": "I4_1/amd", "spin": "none, so any magnetic order is left out", "terminating_element": null, "segregated_element": null, "method": "Periodic cells of alternating semiconductor and contact, each with two interfaces and its own orientation of the contact, which takes the strain. The learned potential PET-MAD chose each cell's endings and arrangement. Our DFT code then relaxed all but the semiconductor's middle in r²SCAN (PAW, 480 eV). A barrier joins r²SCAN's Fermi level to the bulk's HSE06 band edges through the electrostatic potential in that middle, with spin–orbit coupling in the valence edge. It is the named face's, and the interface energy is the mean of that face's and the opposite one's. The interface energy is against the bulk semiconductor and the strained contact, whose strain energy is the learned potential's, at the chemical potentials given, which are in the middle of any range that is left free, and against the pure element for any added atoms. That with no reservoir has each cell at the potentials that favour it least, of those that the two crystals allow. A relaxation has settled once its forces are under 0.12 eV/Å and the next step promises under 0.03 eV, or once they are under 0.35 eV/Å and two steps have gained under 0.03 eV.", "check_against_measurements": {"summary": "This method failed its comparison with measurements on such contacts. Against published electron barriers of 13 contacts on GaN and AlN, it was 1.16 eV off (root mean square), though studies of n-type and p-type layers differ by more than that among themselves. Within one study, the difference between two contacts was 1.00 eV off, which is worse than the 0.42 eV of predicting none. AlGaN₂, BN, most compounds and interface energies are unchecked. That comparison came before the search was made to favour stoichiometric faces, and a rerun of most of its cases was still worse than predicting none. The calculated gaps of GaN and AlN are 3.15 and 5.61 eV, against a measured 3.43 (Liu et al., MRS Proceedings) and 6.02 (Physical Review B 82, 075208, 2010). So these values are this method's, and aren't known to be a real contact's.", "properties": {}}, "notes": ["with one cell, the barrier is that of the arrangement found, and another search could give a different one", "on this polar face the barrier is rough, as the potential's slope in the semiconductor's middle is followed in a straight line to the face", "every interface is clean and at 0 K; the search lets the outer 3 to 4 Å of each crystal mix, which for a reactive metal can take up most or all of the contact, as that may be only 11 Å thick", "the search is short and can miss the lowest arrangement, and the barriers have no image lowering or band bending", "the k-mesh is shifted to leave out the zone's centre, so states at a band's very edge aren't sampled; a negative barrier means that the Fermi level lies in the band, and its size is rough", "VASP supplied the band edges' small steps from the k-mesh to the true extrema, and the spin–orbit shift", "in choosing the cells, any more or less N than a stoichiometric face has was priced at whichever end of the semiconductor's range of chemical potentials favours it least", "the search could add or remove outer atoms, so the element that meets the contact needn't be the one that usually ends this face"], "electron_barrier_eV": 2.44, "hole_barrier_eV": 3.17, "hse06_band_gap_eV": 5.61, "interface_energy_J_per_m2": 1.99, "interface_energy_with_no_reservoir_J_per_m2": 1.99, "values_are": "means over the cells", "cells_without_a_result": 0, "barrier_standard_error_eV": 0.27, "barrier_standard_error_is": "from the 0.27 eV by which such a contact's cells usually scatter", "chemical_potentials_against_the_elements_eV": {"Al": -1.63, "N": -1.63, "Hf": -0.75, "Ga": -0.38}, "cells": [{"contact_face": "(001)", "contact_strains_percent": [-1.9, -5.6], "area_angstrom2": 75.2, "formula": "Al81Ga60Hf30N81", "electron_barrier_eV": 2.44, "hole_barrier_eV": 3.17, "interface_energy_J_per_m2": 1.99, "rough_electron_barrier_at_the_opposite_face_eV": 2.63, "k_mesh": [6, 2, 1], "largest_force_eV_per_angstrom": 0.06, "relaxation_settled": true, "thickest_mixed_layer_angstrom": 0.0, "contact_atoms": 90, "contact_atoms_over_3.6_angstrom_from_the_semiconductors": 70, "structure_from_the_learned_potential": {"lattice_angstrom": [[4.659, 2.69, 0.0], [-9.318, 10.759, 0.0], [4.975, -1.629, 43.369]], "species": ["Ga", "Ga", "Ga", "Ga", "Ga", "Hf", "Hf", "Hf", "Hf", "Hf", "Ga", "Ga", "Ga", "Ga", "Ga", "Ga", "Ga", "Ga", "Ga", "Ga", "Al", "Al", "Al", "Al", "Al", "Al", "Al", "Al", "Al", "N", "N", "N", "N", "N", "N", "N", "N", "N", "Al", "Al", "Al", "Al", "Al", "Al", "Al", "Al", "Al", "N", "N", "N", "N", "N", "N", "N", "N", "N", "Al", "Al", "Al", "Al", "Al", "Al", "Al", "Al", "Al", "N", "N", "N", "N", "N", "N", "N", "N", "N", "Al", "Al", "Al", "Al", "Al", "Al", "Al", "Al", "Al", "N", "N", "N", "N", "N", "N", "N", "N", "N", "Al", "Al", "Al", "Al", "Al", "Al", "Al", "Al", "Al", "N", "N", "N", "N", "N", "N", "N", "N", "N", "Al", "Al", "Al", "Al", "Al", "Al", "Al", "Al", "Al", "N", "N", "N", "N", "N", "N", "N", "N", "N", "Al", "Al", "Al", "Al", "Al", "Al", "Al", "Al", "Al", "N", "N", "N", "N", "N", "N", "N", "N", "N", "Al", "Al", "Al", "Al", "Al", "Al", "Al", "Al", "Al", "N", "N", "N", "N", "N", "N", "N", "N", "N", "Al", "Al", "Al", "Al", "Al", "Al", "Al", "Al", "Al", "N", "N", "N", "N", "N", "N", "N", "N", "N", "Hf", "Hf", "Hf", "Hf", "Hf", "Ga", "Ga", "Ga", "Ga", "Ga", "Ga", "Ga", "Ga", "Ga", "Ga", "Hf", "Hf", "Hf", "Hf", "Hf", "Ga", "Ga", "Ga", "Ga", "Ga", "Ga", "Ga", "Ga", "Ga", "Ga", "Hf", "Hf", "Hf", "Hf", "Hf", "Ga", "Ga", "Ga", "Ga", "Ga", "Ga", "Ga", "Ga", "Ga", "Ga", "Hf", "Hf", "Hf", "Hf", "Hf", "Ga", "Ga", "Ga", "Ga", "Ga", "Ga", "Ga", "Ga", "Ga", "Ga", "Hf", "Hf", "Hf", "Hf", "Hf", "Ga", "Ga", "Ga", "Ga", "Ga"], "cartesian_positions_angstrom": [[-1.121, 5.095, -15.354], [-3.919, 9.934, -15.361], [2.584, 4.005, -15.329], [-7.664, 11.002, -15.316], [-4.844, 6.176, -15.272], [1.204, 6.431, -15.04], [-6.251, 8.586, -15.037], [-5.336, 12.337, -15.006], [0.248, 2.669, -15.001], [-2.516, 7.527, -14.988], [-2.939, 5.591, -12.888], [-5.983, 10.512, -12.876], [-4.399, 8.114, -12.881], [-1.659, 3.024, -12.872], [-3.499, 11.619, -12.853], [0.534, 4.612, -12.845], [-0.047, 0.698, -12.831], [2.131, 2.301, -12.837], [-0.623, 7.013, -12.801], [-2.008, 9.408, -12.775], [-3.11, 10.749, -10.279], [-0.009, 5.38, -10.276], [-1.524, 8.086, -10.238], [-1.564, 2.689, -10.258], [-6.217, 10.75, -10.252], [-3.111, 5.387, -10.25], [1.585, 2.687, -10.245], [-4.655, 8.06, -10.249], [0.015, 0.028, -10.244], [-4.665, 11.667, -9.685], [0.007, 3.573, -9.685], [1.541, 6.281, -9.676], [-6.214, 8.952, -9.675], [-1.557, 6.28, -9.662], [-3.104, 8.96, -9.659], [3.113, 3.599, -9.643], [-7.75, 11.654, -9.641], [-4.648, 6.281, -9.637], [0.001, 3.584, -7.754], [-4.66, 11.658, -7.754], [1.549, 6.277, -7.751], [-6.214, 8.961, -7.75], [-1.554, 6.275, -7.742], [-3.107, 8.966, -7.741], [3.107, 3.59, -7.736], [-7.761, 11.654, -7.735], [-4.657, 6.277, -7.731], [-0.001, 5.377, -7.183], [-3.109, 10.76, -7.182], [-1.554, 2.695, -7.18], [-6.207, 10.754, -7.18], [-9.318, 10.757, -7.176], [1.551, 2.691, -7.176], [-4.66, 8.071, -7.174], [-3.105, 5.377, -7.175], [-1.554, 8.068, -7.175], [-6.209, 10.758, -5.265], [-4.66, 8.07, -5.262], [-3.106, 10.76, -5.266], [-3.104, 5.378, -5.262], [-1.553, 8.069, -5.262], [-1.553, 2.692, -5.266], [0.001, 5.378, -5.267], [0.001, -0.002, -5.263], [1.552, 2.691, -5.263], [1.554, 0.896, -4.69], [-6.213, 8.965, -4.687], [-4.659, 11.654, -4.687], [-4.658, 6.275, -4.688], [-3.106, 8.966, -4.688], [-3.107, 3.585, -4.688], [-1.552, 6.275, -4.688], [3.106, 3.587, -4.689], [-0.001, 3.586, -4.687], [1.553, 0.897, -2.781], [-6.212, 8.966, -2.781], [-4.659, 11.656, -2.781], [-4.659, 6.276, -2.781], [-3.106, 8.966, -2.781], [-3.106, 3.586, -2.781], [-1.553, 6.276, -2.781], [3.106, 3.586, -2.781], [0.0, 3.586, -2.781], [-6.212, 10.759, -2.193], [-4.659, 8.069, -2.193], [-3.106, 10.759, -2.193], [-3.106, 5.38, -2.193], [-1.553, 8.069, -2.193], [-1.553, 2.69, -2.193], [0.0, 5.38, -2.193], [0.0, 0.0, -2.193], [1.553, 2.69, -2.193], [-6.212, 10.759, -0.294], [-4.659, 8.069, -0.294], [-3.106, 10.759, -0.294], [-3.106, 5.38, -0.294], [-1.553, 8.069, -0.294], [-1.553, 2.69, -0.294], [0.0, 5.38, -0.294], [0.0, 0.0, -0.294], [1.553, 2.69, -0.294], [1.553, 0.897, 0.294], [-6.212, 8.966, 0.294], [-4.659, 11.656, 0.294], [-4.659, 6.276, 0.294], [-3.106, 8.966, 0.294], [-3.106, 3.586, 0.294], [-1.553, 6.276, 0.294], [3.106, 3.586, 0.294], [0.0, 3.586, 0.294], [1.553, 0.897, 2.193], [-6.212, 8.966, 2.193], [-4.659, 11.656, 2.193], [-4.659, 6.276, 2.193], [-3.106, 8.966, 2.193], [-3.106, 3.586, 2.193], [-1.553, 6.276, 2.193], [3.106, 3.586, 2.193], [0.0, 3.586, 2.193], [-6.212, 10.759, 2.781], [-4.659, 8.069, 2.781], [-3.106, 10.759, 2.781], [-3.106, 5.38, 2.781], [-1.553, 8.069, 2.781], [-1.553, 2.69, 2.781], [0.0, 5.38, 2.781], [0.0, 0.0, 2.781], [1.553, 2.69, 2.781], [-6.212, 10.761, 4.672], [-4.657, 8.068, 4.671], [-3.104, 10.76, 4.67], [-3.104, 5.379, 4.672], [-1.555, 8.067, 4.67], [-1.548, 2.69, 4.671], [0.002, 5.382, 4.671], [-0.003, -0.001, 4.672], [1.553, 2.691, 4.674], [1.546, 0.896, 5.279], [-6.208, 8.967, 5.274], [-4.657, 11.655, 5.281], [-4.663, 6.271, 5.277], [-3.105, 8.967, 5.28], [-3.1, 3.584, 5.28], [-1.552, 6.274, 5.288], [3.104, 3.588, 5.29], [0.001, 3.592, 5.283], [-4.677, 6.265, 7.158], [-3.087, 3.587, 7.16], [-6.2, 8.972, 7.154], [0.009, 3.603, 7.165], [-7.787, 11.646, 7.161], [-3.106, 8.974, 7.164], [-4.654, 11.652, 7.166], [-1.554, 6.27, 7.176], [3.098, 3.588, 7.178], [-4.649, 8.054, 7.764], [-6.223, 10.771, 7.76], [-3.125, 5.375, 7.776], [1.539, 2.677, 7.782], [-3.082, 10.772, 7.779], [0.025, 5.402, 7.792], [-1.526, 2.701, 7.795], [-1.575, 8.057, 7.795], [4.634, 2.675, 7.798], [-3.17, 5.37, 9.636], [-4.643, 8.047, 9.632], [-6.227, 10.776, 9.628], [1.509, 2.643, 9.646], [-1.652, 8.011, 9.668], [-3.0, 10.821, 9.66], [0.076, 5.454, 9.672], [-4.759, 13.383, 9.673], [-1.456, 2.72, 9.674], [-1.589, 6.19, 10.274], [-7.849, 11.588, 10.287], [3.018, 3.601, 10.288], [-4.754, 6.235, 10.294], [-6.079, 9.037, 10.283], [-4.637, 11.572, 10.312], [-3.151, 9.031, 10.325], [0.082, 3.702, 10.358], [-2.965, 3.616, 10.378], [-4.558, 9.92, 11.938], [-1.709, 4.856, 12.049], [1.839, 4.151, 12.078], [-0.747, 8.955, 12.328], [-8.142, 11.105, 12.341], [-6.894, 8.612, 12.893], [-0.335, 2.593, 12.943], [-5.918, 12.462, 12.962], [-3.064, 7.507, 12.947], [0.434, 6.462, 12.963], [-2.25, 3.177, 14.532], [-5.001, 8.07, 14.593], [-4.064, 11.826, 14.64], [1.511, 2.148, 14.729], [-1.299, 6.977, 14.767], [-3.589, 5.597, 15.112], [-6.368, 10.468, 15.118], [0.076, 4.533, 15.127], [-2.695, 9.408, 15.123], [3.83, 3.483, 15.166], [-3.168, 7.508, 17.099], [0.593, 6.422, 17.103], [-5.936, 12.348, 17.114], [-6.842, 8.579, 17.098], [-0.356, 2.662, 17.118], [-1.752, 5.087, 17.119], [1.973, 4.017, 17.115], [-4.526, 9.947, 17.117], [-0.812, 8.84, 17.08], [-8.256, 10.994, 17.099], [-3.616, 5.62, 19.089], [0.118, 4.541, 19.089], [-6.401, 10.457, 19.089], [-2.662, 9.38, 19.08], [3.852, 3.462, 19.092], [-1.281, 6.958, 19.494], [-2.211, 3.194, 19.519], [-4.068, 11.797, 19.504], [-5.0, 8.044, 19.512], [1.519, 2.121, 19.496], [-1.74, 5.078, 21.343], [1.986, 3.998, 21.346], [-4.531, 9.917, 21.343], [-0.813, 8.842, 21.344], [-8.263, 10.996, 21.343], [-3.139, 7.493, 21.755], [0.588, 6.424, 21.756], [-5.933, 12.336, 21.755], [-6.865, 8.578, 21.757], [-0.343, 2.655, 21.756], [-5.005, 8.039, 23.734], [-1.272, 6.964, 23.731], [1.521, 2.12, 23.732], [-4.07, 11.812, 23.732], [-2.205, 3.204, 23.733], [-2.678, 9.383, 23.735], [-3.603, 5.616, 23.755], [3.845, 3.47, 23.745], [-6.395, 10.456, 23.758], [0.127, 4.541, 23.745], [-3.138, 7.518, 25.7], [0.589, 6.415, 25.713], [-5.932, 12.354, 25.709], [-6.885, 8.555, 25.714], [-0.347, 2.663, 25.71], [-4.563, 9.919, 26.168], [-0.804, 8.847, 26.14], [1.978, 4.013, 26.161], [-8.255, 10.996, 26.14], [-1.741, 5.082, 26.159]]}, "structure_relaxed_in_r2scan": {"lattice_angstrom": [[4.659, 2.69, 0.0], [-9.318, 10.759, 0.0], [4.975, -1.615, 43.111]], "species": ["Ga", "Ga", "Ga", "Ga", "Ga", "Hf", "Hf", "Hf", "Hf", "Hf", "Ga", "Ga", "Ga", "Ga", "Ga", "Ga", "Ga", "Ga", "Ga", "Ga", "Al", "Al", "Al", "Al", "Al", "Al", "Al", "Al", "Al", "N", "N", "N", "N", "N", "N", "N", "N", "N", "Al", "Al", "Al", "Al", "Al", "Al", "Al", "Al", "Al", "N", "N", "N", "N", "N", "N", "N", "N", "N", "Al", "Al", "Al", "Al", "Al", "Al", "Al", "Al", "Al", "N", "N", "N", "N", "N", "N", "N", "N", "N", "Al", "Al", "Al", "Al", "Al", "Al", "Al", "Al", "Al", "N", "N", "N", "N", "N", "N", "N", "N", "N", "Al", "Al", "Al", "Al", "Al", "Al", "Al", "Al", "Al", "N", "N", "N", "N", "N", "N", "N", "N", "N", "Al", "Al", "Al", "Al", "Al", "Al", "Al", "Al", "Al", "N", "N", "N", "N", "N", "N", "N", "N", "N", "Al", "Al", "Al", "Al", "Al", "Al", "Al", "Al", "Al", "N", "N", "N", "N", "N", "N", "N", "N", "N", "Al", "Al", "Al", "Al", "Al", "Al", "Al", "Al", "Al", "N", "N", "N", "N", "N", "N", "N", "N", "N", "Al", "Al", "Al", "Al", "Al", "Al", "Al", "Al", "Al", "N", "N", "N", "N", "N", "N", "N", "N", "N", "Hf", "Hf", "Hf", "Hf", "Hf", "Ga", "Ga", "Ga", "Ga", "Ga", "Ga", "Ga", "Ga", "Ga", "Ga", "Hf", "Hf", "Hf", "Hf", "Hf", "Ga", "Ga", "Ga", "Ga", "Ga", "Ga", "Ga", "Ga", "Ga", "Ga", "Hf", "Hf", "Hf", "Hf", "Hf", "Ga", "Ga", "Ga", "Ga", "Ga", "Ga", "Ga", "Ga", "Ga", "Ga", "Hf", "Hf", "Hf", "Hf", "Hf", "Ga", "Ga", "Ga", "Ga", "Ga", "Ga", "Ga", "Ga", "Ga", "Ga", "Hf", "Hf", "Hf", "Hf", "Hf", "Ga", "Ga", "Ga", "Ga", "Ga"], "cartesian_positions_angstrom": [[-1.124, 5.082, -15.237], [-3.914, 9.921, -15.214], [2.58, 3.995, -15.176], [-7.672, 10.984, -15.209], [-4.858, 6.159, -15.18], [1.204, 6.428, -15.013], [-6.243, 8.574, -15.018], [-5.344, 12.324, -14.959], [0.246, 2.654, -14.963], [-2.528, 7.503, -14.928], [-2.952, 5.589, -12.882], [-5.93, 10.479, -12.876], [-4.416, 8.099, -12.855], [-1.648, 3.069, -12.848], [-3.451, 11.64, -12.854], [0.58, 4.596, -12.885], [-0.084, 0.712, -12.825], [2.101, 2.263, -12.784], [-0.608, 6.986, -12.738], [-2.006, 9.398, -12.779], [-3.104, 10.768, -10.295], [-0.006, 5.39, -10.281], [-1.516, 8.077, -10.263], [-1.565, 2.698, -10.287], [-6.223, 10.745, -10.272], [-3.124, 5.378, -10.268], [1.592, 2.675, -10.275], [-4.656, 8.064, -10.284], [0.003, 0.036, -10.259], [-4.67, 11.67, -9.693], [0.014, 3.582, -9.695], [1.539, 6.281, -9.662], [-6.209, 8.956, -9.663], [-1.566, 6.273, -9.662], [-3.095, 8.968, -9.68], [3.11, 3.608, -9.643], [-7.753, 11.645, -9.638], [-4.65, 6.285, -9.638], [0.004, 3.584, -7.777], [-4.663, 11.661, -7.772], [1.549, 6.278, -7.761], [-6.21, 8.963, -7.763], [-1.557, 6.274, -7.755], [-3.105, 8.967, -7.768], [3.106, 3.595, -7.753], [-7.761, 11.653, -7.748], [-4.656, 6.28, -7.749], [-0.002, 5.376, -7.176], [-3.11, 10.761, -7.18], [-1.552, 2.699, -7.172], [-6.206, 10.756, -7.17], [-9.319, 10.759, -7.167], [1.553, 2.692, -7.17], [-4.656, 8.074, -7.167], [-3.107, 5.378, -7.163], [-1.554, 8.07, -7.171], [-6.209, 10.758, -5.271], [-4.658, 8.072, -5.269], [-3.108, 10.76, -5.275], [-3.106, 5.379, -5.266], [-1.554, 8.07, -5.27], [-1.552, 2.693, -5.271], [-0.0, 5.378, -5.273], [-0.0, -0.001, -5.269], [1.552, 2.692, -5.27], [1.554, 0.897, -4.682], [-6.214, 8.965, -4.681], [-4.658, 11.656, -4.679], [-4.659, 6.278, -4.681], [-3.105, 8.968, -4.681], [-3.107, 3.585, -4.68], [-1.552, 6.277, -4.681], [3.106, 3.588, -4.682], [-0.0, 3.587, -4.679], [1.553, 0.897, -2.781], [-6.212, 8.966, -2.781], [-4.659, 11.656, -2.781], [-4.659, 6.276, -2.781], [-3.106, 8.966, -2.781], [-3.106, 3.586, -2.781], [-1.553, 6.276, -2.781], [3.106, 3.586, -2.781], [0.0, 3.586, -2.781], [-6.212, 10.759, -2.193], [-4.659, 8.069, -2.193], [-3.106, 10.759, -2.193], [-3.106, 5.38, -2.193], [-1.553, 8.069, -2.193], [-1.553, 2.69, -2.193], [0.0, 5.38, -2.193], [0.0, 0.0, -2.193], [1.553, 2.69, -2.193], [-6.212, 10.759, -0.294], [-4.659, 8.069, -0.294], [-3.106, 10.759, -0.294], [-3.106, 5.38, -0.294], [-1.553, 8.069, -0.294], [-1.553, 2.69, -0.294], [0.0, 5.38, -0.294], [0.0, 0.0, -0.294], [1.553, 2.69, -0.294], [1.553, 0.897, 0.294], [-6.212, 8.966, 0.294], [-4.659, 11.656, 0.294], [-4.659, 6.276, 0.294], [-3.106, 8.966, 0.294], [-3.106, 3.586, 0.294], [-1.553, 6.276, 0.294], [3.106, 3.586, 0.294], [0.0, 3.586, 0.294], [1.553, 0.897, 2.193], [-6.212, 8.966, 2.193], [-4.659, 11.656, 2.193], [-4.659, 6.276, 2.193], [-3.106, 8.966, 2.193], [-3.106, 3.586, 2.193], [-1.553, 6.276, 2.193], [3.106, 3.586, 2.193], [0.0, 3.586, 2.193], [-6.212, 10.759, 2.781], [-4.659, 8.069, 2.781], [-3.106, 10.759, 2.781], [-3.106, 5.38, 2.781], [-1.553, 8.069, 2.781], [-1.553, 2.69, 2.781], [0.0, 5.38, 2.781], [0.0, 0.0, 2.781], [1.553, 2.69, 2.781], [-6.211, 10.761, 4.684], [-4.657, 8.069, 4.68], [-3.101, 10.761, 4.682], [-3.103, 5.379, 4.683], [-1.555, 8.067, 4.678], [-1.547, 2.69, 4.681], [0.005, 5.383, 4.682], [-0.003, -0.001, 4.68], [1.554, 2.692, 4.681], [1.546, 0.898, 5.267], [-6.204, 8.968, 5.27], [-4.654, 11.656, 5.27], [-4.663, 6.272, 5.265], [-3.104, 8.967, 5.27], [-3.096, 3.586, 5.272], [-1.55, 6.275, 5.276], [3.104, 3.589, 5.278], [0.005, 3.592, 5.274], [-4.673, 6.268, 7.161], [-3.083, 3.586, 7.172], [-6.196, 8.971, 7.173], [0.014, 3.602, 7.174], [-7.781, 11.651, 7.164], [-3.103, 8.972, 7.17], [-4.651, 11.652, 7.172], [-1.549, 6.27, 7.181], [3.102, 3.592, 7.183], [-4.642, 8.054, 7.751], [-6.221, 10.776, 7.732], [-3.122, 5.379, 7.742], [1.547, 2.681, 7.767], [-3.082, 10.768, 7.754], [0.026, 5.398, 7.767], [-1.519, 2.698, 7.778], [-1.568, 8.06, 7.771], [4.64, 2.681, 7.766], [-3.161, 5.368, 9.626], [-4.643, 8.049, 9.653], [-6.219, 10.774, 9.627], [1.521, 2.642, 9.658], [-1.645, 8.009, 9.666], [-3.01, 10.818, 9.667], [0.076, 5.447, 9.678], [-4.751, 13.382, 9.66], [-1.458, 2.728, 9.692], [-1.587, 6.195, 10.229], [-7.842, 11.588, 10.253], [3.039, 3.6, 10.277], [-4.742, 6.231, 10.271], [-6.098, 9.034, 10.214], [-4.635, 11.586, 10.256], [-3.134, 9.028, 10.302], [0.086, 3.695, 10.326], [-2.982, 3.618, 10.296], [-4.532, 9.91, 11.994], [-1.712, 4.915, 12.091], [1.837, 4.13, 12.095], [-0.767, 8.939, 12.306], [-8.189, 11.084, 12.306], [-6.906, 8.603, 12.931], [-0.374, 2.608, 12.998], [-5.943, 12.434, 12.974], [-3.098, 7.502, 12.975], [0.479, 6.464, 12.967], [-2.272, 3.181, 14.608], [-5.014, 8.067, 14.603], [-4.091, 11.808, 14.625], [1.501, 2.14, 14.684], [-1.307, 6.961, 14.694], [-3.622, 5.611, 15.108], [-6.409, 10.462, 15.106], [0.058, 4.525, 15.114], [-2.697, 9.392, 15.116], [3.819, 3.47, 15.141], [-3.179, 7.507, 17.082], [0.577, 6.418, 17.08], [-5.95, 12.342, 17.092], [-6.867, 8.578, 17.08], [-0.378, 2.657, 17.094], [-1.766, 5.09, 17.1], [1.955, 4.002, 17.092], [-4.548, 9.941, 17.088], [-0.832, 8.835, 17.09], [-8.276, 10.994, 17.098], [-3.623, 5.616, 19.079], [0.106, 4.537, 19.076], [-6.409, 10.452, 19.081], [-2.688, 9.384, 19.079], [3.83, 3.467, 19.087], [-1.293, 6.96, 19.412], [-2.225, 3.193, 19.429], [-4.084, 11.805, 19.421], [-5.016, 8.034, 19.42], [1.505, 2.112, 19.416], [-1.752, 5.077, 21.281], [1.973, 3.999, 21.286], [-4.546, 9.915, 21.285], [-0.822, 8.843, 21.283], [-8.275, 10.995, 21.286], [-3.151, 7.495, 21.657], [0.579, 6.422, 21.662], [-5.942, 12.336, 21.662], [-6.878, 8.575, 21.665], [-0.357, 2.654, 21.662], [-5.014, 8.036, 23.621], [-1.283, 6.958, 23.614], [1.512, 2.119, 23.614], [-4.082, 11.798, 23.623], [-2.218, 3.195, 23.621], [-2.685, 9.381, 23.658], [-3.612, 5.615, 23.665], [3.843, 3.465, 23.659], [-6.414, 10.453, 23.673], [0.109, 4.539, 23.662], [-3.142, 7.504, 25.61], [0.582, 6.417, 25.617], [-5.938, 12.345, 25.612], [-6.885, 8.563, 25.627], [-0.352, 2.659, 25.616], [-4.56, 9.915, 25.998], [-0.81, 8.846, 25.968], [1.977, 4.012, 25.973], [-8.264, 10.988, 25.988], [-1.749, 5.07, 25.997]]}}], "run_times": ["structure search with the learned potential PET-MAD (252 atoms): 1,371 s on 16 vCPUs (AMD EPYC).", "r²SCAN relaxation in our DFT code (252 atoms): 963 s on 16 vCPUs (AMD EPYC).", "r²SCAN single point in our DFT code (252 atoms): 1,296 s on 60 vCPUs (Intel Xeon)."]}